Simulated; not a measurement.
{"material": "amorphous SiO₂/largely crystalline HfO₂ with an oxide layer of 50% Sn and 50% Ti, at 10.9×10¹⁴ cations/cm²", "family": "thinner and thicker dipole layers between amorphous silica and largely crystalline hafnia", "design": {"dopant": "Ti", "codopant": "Sn", "share": 50, "cations": 12}, "added_cations_1e14_per_cm2": {"Sn": 5.44, "Ti": 5.44}, "method": "Learned potentials made this structure. NEP89 quenched the two films, and PET-MAD relaxed them, and then, with every mass set to 25 u, melted the middle of the stack at 5000 K, held it at 3200 K for 4.5 ps, cooled it to 1400 K in 9 ps and then to 100 K, and relaxed it. r²SCAN at 500 eV (PAW, Γ point, dipole correction) then relaxed it for up to 12 steps, towards 0.12 eV/Å. Atoms tagged 0 stayed where the potentials put them, and those tagged 2 moved as one body. The undoped stacks' and crystalline oxides' values were calculated beforehand in the DFT code, with the same PAW files. A threshold shift is the vacuum step of a blank, which is the same stack with a layer of HfO₂, less this stack's. The blank's layer has as many cations as this one. What HSE06 adds to the blank is taken from a blank with eight. No cell was tested for whether bonds still join the silica to the hafnia.", "check_against_measurements": "At this dose the method failed its check. With La, Al and Y, mean shifts from the blank were 0.37 V off, where predicting no shift gives 0.29, though the three came out in the measured order. From the stack with no layer, which wasn't the check's zero, they were 0.20 V off. The measured values were interpolated or scaled from other doses, and the other elements and quantities are unchecked at this one. No measured shift was compared for Sn. Measured with Ti alone, in other stacks: about +0.25 V for 1 nm of its oxide (Maeng et al., Applied Physics Letters 96, 082905, 2010).", "limits": "There is no silicon channel, gate metal or fixed charge, and the layer was put at the interface by hand. The potentials have no explicit long-range electrostatics. PET-MAD's energies favour large dipoles more than r²SCAN's do, so it probably exaggerates differences between layers. The slab's free faces can set its gap. The melt's height is fixed by an assumed volume for each oxide, which the added thickness mostly repeats.", "note": "This is one small glass. Its step scatters from glass to glass by 0.6 to 1.2 V, depending on the layer, so only the mean of many is a prediction. A state's shares are as the DFT code divides it among the atoms, and another division would give other shares.", "zero_of_the_shifts": "The blank only adds HfO₂ to HfO₂, which should shift nothing, yet its vacuum step lies 0.41 ± 0.05 V from that of the stack with no layer, for an unknown cause. So the zero of these shifts is unsure by about that much, and those from the blank were mostly more negative than the measured ones. This layer's mean shift is negative from the blank and positive from the stack with no layer, so the calculation doesn't show which way it moves a threshold.", "threshold_shift_of_all_cells_V": {"mean": -0.137, "standard_error": 0.065, "cells": 120, "mean_from_the_stack_with_no_layer": 0.294}, "r2SCAN": {"vacuum_step_hafnia_less_silica_eV": -0.328, "slab_gap_eV": 2.049, "highest_filled_state_shares": {"Si": 0.0, "O": 0.95, "Hf": 0.05, "Sn": 0.0, "Ti": 0.0}, "lowest_empty_state_shares": {"Si": 0.02, "O": 0.44, "Hf": 0.01, "Sn": 0.23, "Ti": 0.3}, "threshold_shift_V": -1.585, "largest_force_left_eV_per_angstrom": 0.666, "dopants": {"Sn": {"effective_coordination_number": 4.6, "oxygen_bond_angstrom": 1.989, "share_of_its_oxygens_on_Si": 0.26, "share_of_its_oxygens_on_Hf": 0.48}, "Ti": {"effective_coordination_number": 4.76, "oxygen_bond_angstrom": 1.898, "share_of_its_oxygens_on_Si": 0.12, "share_of_its_oxygens_on_Hf": 0.6}}, "Si_O_Si_bridges": 44, "oxygens_on_one_Si": 8, "O_O_bonds": 0}, "structure_from_the_learned_potentials": {"cell_angstrom": [10.5, 10.5, 30.0], "elements": "Si O Si O O O O O O Si O O O O Si Si O Si O Si O O O O Si O Si Si O O Si O O Si Si Si O O O Si O Si O O O Si Si Si Si O O O O O O O O O O O Si Si O O Si O O Si O O O O O O O Hf Hf O O Hf O O O Hf O O Hf O Hf O O Hf O Hf O O Hf Hf O O Hf O O Hf O O O O Hf Hf Hf O O O O O Hf O Hf O O O O O O O O Hf Hf O O O Hf Hf Hf O O O O O O Hf Hf O O O O O Sn O O O Sn O Sn Ti O Ti O O Ti O O O Sn O Ti Sn O O O Ti O Sn Ti O O O O O", "tags": "000101000011010100011110011110011111011001010010000110010001110111100011112121111121212121212111112212112121222211122122222112111221221212221222111111111111111111111111111111111111", "positions_angstrom": [[9.522, 5.212, 6.246], [1.116, 10.161, 7.457], [8.882, 2.516, 6.24], [2.524, 2.057, 11.302], [2.77, 6.05, 5.414], [7.661, 4.983, 15.876], [8.828, 3.955, 5.463], [6.67, 3.954, 8.813], [2.35, 8.626, 5.532], [1.227, 9.735, 5.867], [2.134, 7.619, 12.502], [9.176, 5.502, 12.211], [7.623, 1.512, 5.973], [4.744, 8.132, 10.027], [9.323, 7.994, 6.186], [3.265, 4.488, 8.994], [2.025, 3.406, 5.152], [4.542, 7.228, 8.697], [2.175, 1.933, 7.202], [3.52, 0.892, 10.686], [7.855, 1.226, 10.388], [0.739, 1.744, 9.402], [0.768, 9.813, 12.558], [5.944, 7.46, 7.878], [6.15, 8.318, 6.498], [5.167, 1.49, 10.64], [8.491, 6.841, 11.588], [10.246, 8.29, 9.351], [3.041, 0.547, 9.168], [8.635, 5.38, 7.614], [1.447, 2.0, 5.745], [7.084, 9.275, 10.142], [7.848, 3.339, 12.126], [6.773, 8.124, 13.611], [9.156, 4.022, 11.511], [1.279, 2.818, 10.532], [1.71, 0.561, 5.024], [4.223, 3.232, 9.251], [6.969, 6.784, 10.938], [3.375, 7.465, 5.982], [9.518, 6.581, 5.404], [0.806, 10.435, 14.068], [7.717, 8.217, 6.079], [4.121, 5.802, 9.367], [3.365, 7.484, 7.608], [2.111, 4.739, 6.128], [1.826, 8.97, 11.616], [8.258, 4.146, 8.589], [6.875, 0.624, 7.139], [3.033, 4.495, 7.423], [9.944, 7.774, 7.692], [0.56, 1.538, 14.077], [0.064, 3.174, 11.548], [5.924, 9.937, 6.591], [8.842, 2.826, 7.838], [9.656, 9.758, 9.712], [4.935, 7.755, 5.527], [0.576, 4.932, 6.626], [10.242, 9.147, 5.498], [1.242, 8.494, 10.117], [8.164, 10.342, 9.601], [5.678, 2.614, 9.24], [5.98, 1.523, 8.131], [9.464, 7.286, 10.365], [6.128, 8.199, 10.858], [9.017, 4.38, 9.951], [0.539, 3.752, 16.11], [1.67, 0.915, 8.355], [10.326, 1.927, 5.868], [8.086, 10.448, 7.984], [1.906, 4.172, 9.838], [3.142, 9.994, 11.473], [5.167, 1.095, 21.083], [6.663, 3.991, 18.939], [1.485, 4.667, 24.971], [10.105, 8.407, 16.877], [8.49, 6.112, 23.441], [8.368, 9.642, 17.016], [8.623, 3.715, 20.671], [7.314, 2.817, 17.287], [3.146, 9.529, 18.579], [1.305, 1.081, 21.23], [6.733, 2.276, 22.965], [10.284, 2.458, 20.865], [1.478, 2.223, 24.908], [4.837, 8.905, 20.696], [3.233, 3.519, 24.547], [9.022, 3.939, 17.824], [6.735, 3.526, 24.552], [9.174, 6.772, 17.496], [4.988, 9.917, 24.968], [3.394, 2.638, 20.874], [10.232, 7.519, 22.95], [3.086, 7.73, 20.886], [8.242, 7.808, 12.903], [1.792, 6.264, 21.366], [8.448, 10.337, 18.972], [1.43, 10.453, 19.487], [6.738, 10.246, 23.154], [8.49, 9.924, 24.966], [6.911, 2.502, 20.757], [3.238, 4.99, 23.156], [4.233, 8.643, 16.35], [6.704, 7.671, 20.886], [10.234, 10.245, 23.144], [3.356, 4.041, 19.335], [3.232, 2.269, 22.96], [8.446, 0.696, 13.318], [4.988, 0.86, 23.446], [10.238, 8.772, 24.534], [1.485, 0.857, 23.433], [10.226, 2.273, 22.954], [5.191, 3.667, 20.99], [10.373, 5.776, 19.414], [8.217, 6.33, 21.279], [8.486, 2.231, 24.917], [4.988, 6.108, 23.444], [4.3, 0.549, 16.363], [3.239, 8.771, 24.538], [6.748, 7.524, 22.959], [3.241, 7.517, 22.955], [3.24, 10.242, 23.147], [4.982, 4.669, 24.976], [2.987, 6.613, 19.066], [4.91, 6.356, 21.184], [1.487, 7.476, 24.903], [1.724, 9.059, 20.801], [1.594, 5.04, 19.823], [8.47, 5.399, 19.481], [8.497, 7.48, 24.916], [6.737, 4.996, 23.162], [7.264, 1.558, 18.916], [8.486, 0.864, 23.439], [1.487, 6.103, 23.437], [5.062, 5.163, 19.462], [4.98, 2.226, 24.921], [10.323, 9.285, 18.662], [4.993, 7.476, 24.914], [8.487, 4.674, 24.972], [10.236, 4.99, 23.152], [7.834, 9.141, 20.316], [6.743, 8.774, 24.544], [10.233, 3.52, 24.543], [1.488, 9.917, 24.958], [8.5, 1.221, 21.3], [10.45, 6.734, 15.217], [3.353, 2.675, 14.9], [2.2, 10.1, 14.823], [3.24, 7.074, 17.109], [3.219, 1.204, 19.51], [9.06, 1.795, 16.527], [4.833, 5.793, 17.325], [1.58, 6.536, 14.046], [6.662, 0.982, 16.111], [9.588, 5.221, 16.315], [4.628, 10.361, 19.597], [6.884, 9.306, 14.733], [5.002, 1.983, 15.245], [1.646, 8.334, 16.814], [5.634, 1.721, 13.548], [0.147, 2.296, 17.563], [10.146, 9.741, 15.063], [1.35, 4.727, 13.325], [6.587, 7.699, 16.718], [7.066, 1.545, 12.225], [10.044, 1.196, 19.168], [5.918, 9.466, 16.58], [1.568, 3.168, 14.456], [5.835, 8.678, 12.384], [1.414, 0.894, 17.289], [6.696, 6.528, 19.243], [6.206, 6.136, 16.015], [5.696, 3.332, 16.214], [8.364, 0.294, 15.232], [2.767, 10.123, 16.584], [0.758, 3.248, 18.95], [6.08, 6.815, 14.293], [2.872, 6.085, 15.431], [5.943, 9.912, 18.372], [1.543, 3.625, 21.268]]}, "structure_after_r2SCAN": {"cell_angstrom": [10.5, 10.5, 30.0], "elements": "Si O Si O O O O O O Si O O O O Si Si O Si O Si O O O O Si O Si Si O O Si O O Si Si Si O O O Si O Si O O O Si Si Si Si O O O O O O O O O O O Si Si O O Si O O Si O O O O O O O Hf Hf O O Hf O O O Hf O O Hf O Hf O O Hf O Hf O O Hf Hf O O Hf O O Hf O O O O Hf Hf Hf O O O O O Hf O Hf O O O O O O O O Hf Hf O O O Hf Hf Hf O O O O O O Hf Hf O O O O O Sn O O O Sn O Sn Ti O Ti O O Ti O O O Sn O Ti Sn O O O Ti O Sn Ti O O O O O", "tags": "000101000011010100011110011110011111011001010010000110010001110111100011112121111121212121212111112212112121222211122122222112111221221212221222111111111111111111111111111111111111", "positions_angstrom": [[9.522, 5.212, 6.246], [1.116, 10.161, 7.457], [8.882, 2.516, 6.24], [2.636, 2.032, 11.27], [2.77, 6.05, 5.414], [8.433, 4.636, 15.583], [8.828, 3.955, 5.463], [6.67, 3.954, 8.813], [2.35, 8.626, 5.532], [1.227, 9.735, 5.867], [2.621, 7.494, 12.073], [9.47, 5.524, 12.142], [7.623, 1.512, 5.973], [4.92, 8.025, 10.074], [9.323, 7.994, 6.186], [3.267, 4.498, 8.987], [2.025, 3.406, 5.152], [4.542, 7.228, 8.697], [2.175, 1.933, 7.202], [3.678, 0.914, 10.581], [8.089, 1.203, 10.347], [0.765, 1.724, 9.425], [1.14, 9.621, 12.325], [5.944, 7.46, 7.878], [6.15, 8.318, 6.498], [5.232, 1.543, 10.531], [8.832, 6.834, 11.425], [10.446, 8.292, 9.24], [3.073, 0.578, 9.104], [8.635, 5.38, 7.614], [1.447, 2.0, 5.745], [7.201, 9.274, 10.17], [8.086, 3.379, 12.246], [7.338, 8.104, 13.502], [9.327, 4.038, 11.508], [1.371, 2.791, 10.521], [1.71, 0.561, 5.024], [4.228, 3.258, 9.211], [7.297, 6.739, 10.809], [3.375, 7.465, 5.982], [9.518, 6.581, 5.404], [1.424, 10.267, 13.782], [7.717, 8.217, 6.079], [4.1, 5.818, 9.364], [3.365, 7.484, 7.608], [2.111, 4.739, 6.128], [2.193, 8.881, 11.33], [8.258, 4.146, 8.589], [6.875, 0.624, 7.139], [3.033, 4.495, 7.423], [9.944, 7.774, 7.692], [1.202, 1.368, 13.785], [0.194, 3.146, 11.568], [5.924, 9.937, 6.591], [8.842, 2.826, 7.838], [9.777, 9.703, 9.659], [4.935, 7.755, 5.527], [0.576, 4.932, 6.626], [10.242, 9.147, 5.498], [1.5, 8.522, 9.852], [8.289, 10.299, 9.578], [5.672, 2.626, 9.228], [5.98, 1.523, 8.131], [9.83, 7.175, 10.221], [6.345, 8.089, 10.852], [9.052, 4.312, 9.951], [1.308, 3.645, 15.619], [1.67, 0.915, 8.355], [10.326, 1.927, 5.868], [8.086, 10.448, 7.984], [1.914, 4.156, 9.811], [3.451, 9.966, 11.299], [5.998, 1.095, 20.629], [7.582, 4.028, 18.517], [2.378, 4.668, 24.431], [10.838, 8.277, 16.672], [9.383, 6.113, 22.901], [9.288, 9.658, 16.797], [9.55, 3.752, 20.204], [8.092, 2.833, 16.815], [3.922, 9.426, 18.22], [2.256, 1.173, 20.725], [7.626, 2.277, 22.425], [11.201, 2.506, 20.364], [2.371, 2.224, 24.368], [5.712, 8.851, 20.237], [4.126, 3.52, 24.007], [9.922, 3.802, 17.481], [7.628, 3.527, 24.011], [9.438, 6.703, 16.82], [5.881, 9.918, 24.428], [4.164, 2.647, 20.35], [11.124, 7.52, 22.41], [3.929, 7.736, 20.331], [8.702, 7.93, 12.616], [2.602, 6.298, 20.766], [9.318, 10.424, 18.734], [2.28, 10.378, 19.081], [7.631, 10.247, 22.614], [9.384, 9.925, 24.425], [7.798, 2.57, 20.264], [4.131, 4.991, 22.616], [4.912, 8.658, 15.829], [7.533, 7.642, 20.368], [11.127, 10.246, 22.604], [4.169, 4.065, 18.827], [4.126, 2.27, 22.42], [9.181, 0.682, 13.132], [5.881, 0.861, 22.905], [11.131, 8.774, 23.994], [2.378, 0.858, 22.893], [11.119, 2.274, 22.414], [6.018, 3.634, 20.453], [11.281, 5.888, 18.364], [9.154, 6.343, 20.705], [9.379, 2.232, 24.377], [5.881, 6.109, 22.904], [4.944, 0.53, 16.047], [4.132, 8.772, 23.998], [7.641, 7.525, 22.419], [4.134, 7.518, 22.415], [4.133, 10.243, 22.607], [5.875, 4.67, 24.436], [3.875, 6.58, 18.512], [5.775, 6.32, 20.662], [2.38, 7.477, 24.363], [2.646, 9.143, 20.529], [2.423, 5.106, 19.204], [9.34, 5.402, 18.949], [9.39, 7.481, 24.376], [7.63, 4.997, 22.622], [8.165, 1.615, 18.497], [9.378, 0.865, 22.899], [2.38, 6.104, 22.897], [5.898, 5.128, 18.994], [5.874, 2.227, 24.381], [11.146, 9.175, 18.417], [5.886, 7.478, 24.374], [9.38, 4.675, 24.432], [11.129, 4.991, 22.611], [8.643, 9.127, 19.931], [7.636, 8.775, 24.004], [11.126, 3.521, 24.003], [2.382, 9.918, 24.418], [9.39, 1.184, 20.734], [11.192, 6.562, 14.892], [3.97, 2.644, 14.516], [2.89, 9.937, 14.375], [4.108, 7.014, 16.564], [4.05, 1.209, 18.988], [9.845, 1.772, 16.112], [5.777, 5.827, 16.86], [2.278, 6.386, 13.642], [7.411, 0.997, 15.782], [10.357, 5.054, 15.938], [5.435, 10.396, 19.237], [7.521, 9.38, 14.476], [5.572, 1.977, 15.027], [2.391, 8.222, 16.439], [6.094, 1.452, 13.321], [0.963, 2.251, 17.118], [10.859, 9.557, 14.845], [2.092, 4.609, 12.831], [7.242, 8.062, 16.639], [7.666, 1.477, 12.239], [10.973, 1.19, 18.728], [6.524, 9.67, 16.239], [2.211, 3.018, 13.935], [6.15, 8.42, 12.43], [2.162, 0.753, 16.819], [7.568, 6.488, 18.703], [7.384, 6.359, 16.119], [6.256, 3.21, 16.108], [9.133, 0.197, 15.027], [3.415, 9.972, 16.145], [1.67, 3.254, 18.427], [7.045, 6.777, 14.363], [3.617, 5.979, 14.975], [6.702, 10.163, 18.014], [2.359, 3.725, 20.725]]}, "run_times": ["melt and quench of 2 cells with the learned potential PET-MAD, 64 runs (180 atoms): 2,502 to 6,397 s each on 4 vCPUs (AMD EPYC, Intel Xeon).", "r²SCAN relaxation, 127 runs (180 atoms): 124 to 801 s each on 16 vCPUs (AMD EPYC, Intel Xeon).", "HSE06 single point, 4 runs (180 atoms): 538 to 1,555 s each on 16 vCPUs (AMD EPYC, Intel Xeon)."]}